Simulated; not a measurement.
{"formula": "La2NiO3F2", "space_group": "Cccm", "property": "Bader charges", "method": {"name": "r²SCAN+U (U = 2.4 eV on Ni), with Bader's analysis of the density", "program": "our DFT code", "known_error": "In our tests on over 100 crystals, our DFT code's and VASP's mean charges of an element differed by 0.01 e in the median, and by about 0.3 e at most, in perchlorates, where our DFT code's match a calculation with all the electrons."}, "notes": ["A Bader charge is not an oxidation state: in a salt it's usually smaller, and in an alloy it also counts how the atoms share the space.", "Our own script averages the atoms' charges, and gives any maximum of the density on a bond between two like atoms of a non-metal or metalloid to those atoms.", "The remaining notes are on the crystal's structure and ground state.", "In our tests on oxides of divalent Mn or Ni, the gap in r²SCAN with a U was mostly too narrow, by up to 1.8 eV.", "r²SCAN+U can choose the wrong magnetic order, or give one to a crystal that really has none."], "values": {"mean_charges_e": {"La": 2.17, "Ni": 1.32, "O": -1.33, "F": -0.83}, "mean_basin_volumes_Å3": {"La": 17.9, "Ni": 8.8, "O": 12.1, "F": 12.8}}, "structure": {"cell": {"a": 5.802, "b": 12.98, "c": 5.65}, "sites": [["La", "8l", 0.2153, 0.8912, 0], ["Ni", "4e", 0.25, 0.25, 0], ["O", "4a", 0, 0, 0.25], ["O", "8h", 0, 0.2265, 0.25], ["F", "8l", 0.1381, 0.4094, 0]], "relaxed_in": "r²SCAN+U (U = 2.4 eV on Ni)", "starting_structure": "a calculated one from the Open Quantum Materials Database"}, "ground_state": {"method": "r²SCAN+U", "program": "our DFT code", "energy_above_hull_meV_per_atom": 108, "magnetic_order": "antiferromagnetic"}, "run_times": {"this_property": ["Our DFT code, r²SCAN+U single point with Bader charges (16 atoms, 200 k-points, spin-polarised): 34 s on 16 vCPUs (AMD EPYC)."]}}